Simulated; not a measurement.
{"formula": "NH4La(SO4)2", "space_group": "P2_1/m", "property": "spin–orbit splittings at the band edges", "method": {"name": "r²SCAN with spin–orbit coupling", "program": "dft", "known_error": "In our tests on 11 semiconductors with no atom heavier than tellurium, r²SCAN's split-off energies were typically 5% under the measured ones (in Carrier and Wei, arXiv:cond-mat/0403409), while its gaps are usually too narrow, and its spin splittings have had only one test against measurement (Sakano et al., arXiv:1205.3005)."}, "notes": ["The bands, and so the gap, were made self-consistent with spin–orbit coupling, with no atom moved.", "The crystal has an inversion, which with time reversal keeps every level twofold, so no band's spins are split.", "Coordinates of k are in the reciprocal axes of the conventional cell.", "The remaining notes are on the crystal's structure and ground state.", "The gap in r²SCAN is typically 20 to 30% too narrow, by our tests."], "values": {"r²SCAN_gap_without_the_coupling_eV": 5.35, "r²SCAN_gap_with_the_coupling_eV": 5.26, "valence_top_at": "zone-boundary point k = (0.5, 0, 0)", "conduction_bottom_at": "zone-boundary point k = (0, 0, 0.5)", "valence_spin_splitting_meV": 0, "valence_spin_splitting_coefficient_α_eV_Å": 0, "conduction_spin_splitting_meV": 0, "conduction_spin_splitting_coefficient_α_eV_Å": 0}, "structure": {"cell": {"a": 7.118, "b": 5.442, "c": 9.283, "beta": 98.46}, "sites": [["N", "2e", 0.1899, 0.25, 0.2043], ["H", "2e", 0.182, 0.25, 0.3134], ["H", "2e", 0.3306, 0.25, 0.1886], ["H", "4f", 0.1221, 0.0982, 0.1571], ["La", "2e", 0.2992, 0.25, 0.726], ["S", "2e", 0.6943, 0.25, 0.0702], ["S", "2e", 0.7768, 0.25, 0.5675], ["O", "2e", 0.566, 0.25, 0.9316], ["O", "2e", 0.5866, 0.25, 0.1972], ["O", "2e", 0.5962, 0.25, 0.6276], ["O", "2e", 0.9364, 0.25, 0.6894], ["O", "4f", 0.1852, 0.5268, 0.9178], ["O", "4f", 0.2127, 0.5267, 0.521]], "relaxed_in": "r²SCAN", "starting_structure": "a calculated one from the Materials Project"}, "ground_state": {"method": "r²SCAN", "program": "dft", "energy_above_hull_meV_per_atom": 0, "magnetic_order": "none"}, "notes_on_the_results": {"notes": ["Without the coupling, neither edge is a threefold level that lies clear of the other bands, so no split-off energy is given."]}, "run_times": {"this_property": ["r²SCAN+SOC single point with band energies (32 atoms, 36 k-points, with a search for the band edges over many further k-points): 21 s on 16 vCPUs (AMD EPYC)."]}}